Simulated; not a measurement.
{"material": "rutile TiO₂ with 4 Al for Ti and 2 O vacancies in 8 formula units, in the lowest arrangement found, stress-free", "wanted": "its energy against competing phases", "series": ["rutile TiO₂ with n times 2 Al for Ti and 1 O vacancy, in the lowest arrangement found, stress-free: the share changes", "rutile TiO₂ with 4 M for Ti and 2 O vacancies in 8 formula units, in the lowest arrangement found, stress-free: M changes", "rutile TiO₂ with 4 Al for Ti in 8 formula units, made neutral, in the lowest arrangement found, stress-free: what makes it neutral changes"], "method": "Plane-wave PAW DFT in VASP 6.6.1 (a patched build, r10), at 0 K and without spin, in a neutral periodic cell, Ti₄Al₄O₁₄. It has a cutoff of 600 eV, mostly the GW potentials, a correction for Pulay stress, and 16 k-points, moved a quarter of a step off Γ. The learned potential PET-MAD relaxed all 228 distinct arrangements of the added and missing atoms. It then searched for distortions from 222 shaken starts, and PBEsol relaxed its lowest 6 minima and went on from the lowest. The arrangements had two searches, of which the second and longer favoured symmetric ones, and replaced the first only if PBEsol put it 3 meV per formula unit lower. As the cell repeats, its added Al atoms form an endless network of sites under 4.7 Å apart. Each functional relaxed the atoms and the lattice itself, and went on downhill wherever a vibration at Γ was unstable, alone or with a strain, whose stiffness was taken from the learned potential. So only distortions with this cell's period were tried. Each other phase has its own search and relaxations, in a cell and on a k-mesh of its own. The α-PbO₂-type, brookite and corundum cells had no test of their vibrations in DFT. HSE06's energies are for the r²SCAN+rVV10 structures, as PBEsol's on a fine k-mesh plus the hybrid's change from it on a coarse one.", "definitions": "A formula unit is that of the undoped host, TiO₂, with its share of any added or missing atoms. Energies have no zero-point or thermal part, and no surfaces. A cell's framework is the bonds of the cations on Ti's sites, up to 1.3 times each one's mean length. The cell counts as its phase while it keeps most of the ideal framework's bonds, gains few others, and keeps roughly its shape, so it may be tilted, distorted, or rebuilt around a dopant. Coordinations are Hoppe's effective ones. Other compounds of these elements, which weren't tried, may lie lower.", "known_errors": ["Against measurements, where the first method is judged by marks that were set beforehand.", "The enthalpy from undoped rutile to anatase, brookite and α-PbO₂-type TiO₂, in r²SCAN+rVV10, PBEsol, the LDA and HSE06: 3 changes are off by 169%, 287%, 240% and 305% of their mean size (mark 50%); the sign is right in 0, 0, 0 and 0 of 3 (mark 100%). That misses.", "No energy of splitting has a check against measurements.", "Every method here puts undoped anatase, brookite and α-PbO₂-type TiO₂ below rutile, though all three are measured to lie above it.", "In four cases, finer k-meshes moved these energies by up to 1.5 meV per formula unit (6% of that difference), and HSE06's by up to 4 meV (1% of that one).", "A doped cell is one arrangement, and not an average over them. So the arrangement, and the cell's shape, can decide the sign of a change, and of a trend with the share.", "The learned potential slightly favours polar forms. Of the first 135 cells that were searched again from another seed, two ended lower, by 1 and 4 meV per formula unit. "], "doubts": ["Some of these results are doubtful; see the notes after them."], "a_formula_unit_could_split_into": {"rutile TiO₂": 0.5, "corundum Al₂O₃": 0.25}, "the anatase phase's energy over the rutile one's, in meV per formula unit": {"r²SCAN+rVV10": -222.1, "PBEsol": -226.4, "LDA": -207.3, "HSE06": -255.4, "methods_agree_on_the_sign": "yes"}, "the brookite phase's energy over the rutile one's, in meV per formula unit": {"r²SCAN+rVV10": -163.7, "PBEsol": -181.5, "LDA": -159.4, "HSE06": -196.3, "methods_agree_on_the_sign": "yes"}, "its energy over the compounds into which it could split, in meV per formula unit": {"r²SCAN+rVV10": 417.0, "PBEsol": 377.1, "LDA": 423.4, "HSE06": 350.6, "methods_agree_on_the_sign": "yes"}, "changes": {"from": "rutile TiO₂, stress-free", "the anatase phase's energy over the rutile one's, in meV per formula unit": {"r²SCAN+rVV10": -217.8, "PBEsol": -163.6, "LDA": -172.7, "HSE06": -164.1, "methods_agree_on_the_sign": "yes"}, "the brookite phase's energy over the rutile one's, in meV per formula unit": {"r²SCAN+rVV10": -148.0, "PBEsol": -140.2, "LDA": -128.0, "HSE06": -155.5, "methods_agree_on_the_sign": "yes"}}, "each_phase_in_r²SCAN+rVV10": {"rutile": {"space_group": "P1", "a_b_c_A": [4.48, 4.507, 2.936], "volume_per_formula_unit_A3": 29.63, "mean_bond_A_and_coordination": {"Ti": [1.926, 5.4], "Al": [1.834, 4.7]}, "framework's_bonds": {"ideal": 42, "lost": 0, "new": 0}, "largest_shift_from_an_ideal_site_A": 0.6, "HSE06_gap_eV": 4.12}, "anatase": {"space_group": "P1", "a_b_c_A": [3.364, 3.694, 10.268], "volume_per_formula_unit_A3": 30.55, "mean_bond_A_and_coordination": {"Ti": [1.885, 4.7], "Al": [1.831, 4.7]}, "framework's_bonds": {"ideal": 42, "lost": 2, "new": 3}, "largest_shift_from_an_ideal_site_A": 1.2, "HSE06_gap_eV": 4.93}, "α-PbO₂-type": {"no_value": "In PBEsol it relaxed into another structure. Its framework lost 0 of its 42 bonds and gained 6, and its cell stretched 53% more one way than another."}, "brookite": {"space_group": "Pc", "a_b_c_A": [9.498, 5.314, 5.049], "volume_per_formula_unit_A3": 31.38, "mean_bond_A_and_coordination": {"Ti": [1.889, 4.6], "Al": [1.824, 4.8]}, "framework's_bonds": {"ideal": 42, "lost": 2, "new": 2}, "largest_shift_from_an_ideal_site_A": 0.97, "HSE06_gap_eV": 4.2}, "rutile TiO₂": {"space_group": "P4_2/mnm", "a_b_c_A": [4.584, 4.584, 2.951], "volume_per_formula_unit_A3": 31.0, "mean_bond_A_and_coordination": {"Ti": [1.954, 6.0]}, "framework's_bonds": {"ideal": 48, "lost": 0, "new": 0}, "largest_shift_from_an_ideal_site_A": 0.0, "HSE06_gap_eV": 3.4}, "corundum Al₂O₃": {"space_group": "R-3c", "a_b_c_A": [4.75, 4.75, 12.963], "volume_per_formula_unit_A3": 42.21, "mean_bond_A_and_coordination": {"Al": [1.899, 5.8]}, "framework's_bonds": {"ideal": 24, "lost": 0, "new": 0}, "largest_shift_from_an_ideal_site_A": 0.0, "HSE06_gap_eV": 8.2}}, "notes_on_the_results": {"doubts": ["From some starts the learned potential relaxed the rutile cell into another structure, which it put about 251 meV per formula unit lower, so that cell is probably only metastable.", "From some starts the learned potential relaxed the anatase cell into another structure, which it put about 42 meV per formula unit lower, so that cell is probably only metastable.", "The anatase cell is partly rebuilt, since its framework has 3 bonds that the ideal phase lacks.", "The anatase cell is at the edge of what counts as that phase, since in r²SCAN+rVV10, PBEsol and the LDA its bonds or its shape have changed by more than the search itself allowed.", "From some starts the learned potential relaxed the brookite cell into another structure, which it put about 9 meV per formula unit lower, so that cell is probably only metastable.", "The brookite cell is partly rebuilt, since its framework has 2 bonds that the ideal phase lacks."]}, "run_times": ["a search with the learned potential PET-MAD, 6 runs (10 to 24 atoms): 32 to 418 s each on 16 vCPUs (AMD EPYC, Intel Xeon).", "a search with the learned potential PET-MAD, 4 runs (22 atoms): 151 to 465 s each on 32 vCPUs (AMD EPYC).", "PBEsol relaxation in VASP, 26 runs (10 to 24 atoms): 11 to 577 s each on 16 vCPUs (AMD EPYC, Intel Xeon).", "PBEsol forces on displaced atoms in VASP, 22 runs (22 to 24 atoms): 487 to 931 s each on 16 vCPUs (AMD EPYC, Intel Xeon).", "r²SCAN+rVV10 relaxation in VASP, 5 runs (10 to 24 atoms): 203 to 1,492 s each on 16 vCPUs (AMD EPYC, Intel Xeon).", "PBEsol permittivity and Born charges by perturbation theory in VASP, 4 runs (22 to 24 atoms): 272 to 1,226 s each on 16 vCPUs (AMD EPYC, Intel Xeon).", "r²SCAN+rVV10 forces on displaced atoms in VASP, 12 runs (22 to 24 atoms): 354 to 911 s each on 16 vCPUs (AMD EPYC, Intel Xeon).", "LDA relaxation in VASP, 5 runs (10 to 24 atoms): 18 to 877 s each on 16 vCPUs (AMD EPYC, Intel Xeon).", "LDA forces on displaced atoms in VASP, 8 runs (22 to 24 atoms): 112 to 592 s each on 16 vCPUs (AMD EPYC, Intel Xeon).", "r²SCAN+rVV10 relaxation under constant forces in VASP, 2 runs (22 atoms): 819 to 957 s each on 16 vCPUs (AMD EPYC).", "r²SCAN+rVV10 levels on a fine mesh in VASP (22 atoms): 256 s on 16 vCPUs (AMD EPYC).", "PBEsol relaxation under constant forces in VASP, 2 runs (22 atoms): 192 to 206 s each on 16 vCPUs (AMD EPYC).", "PBEsol levels on a fine mesh in VASP, 6 runs (10 to 24 atoms): 49 to 295 s each on 16 vCPUs (AMD EPYC, Intel Xeon).", "LDA permittivity and Born charges by perturbation theory in VASP (22 atoms): 386 s on 16 vCPUs (Intel Xeon).", "LDA relaxation under constant forces in VASP, 2 runs (22 atoms): 111 to 189 s each on 16 vCPUs (AMD EPYC, Intel Xeon).", "LDA levels on a fine mesh in VASP (22 atoms): 103 s on 16 vCPUs (Intel Xeon).", "HSE06 single point in VASP, 5 runs (10 to 24 atoms): 59 to 667 s each on 32 vCPUs (AMD EPYC, Intel Xeon).", "dielectric-dependent hybrid single point in VASP (22 atoms): 322 s on 32 vCPUs (AMD EPYC).", "a relaxation with the learned potential PET-MAD, 3 runs (22 atoms): 34 to 66 s each on 8 vCPUs (AMD EPYC, Intel Xeon)."]}